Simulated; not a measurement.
{"formula": "Sr3Au8Al3", "space_group": "C2/m", "property": "Mössbauer parameters", "of": {"nucleus": "197Au"}, "method": {"name": "r²SCAN", "program": "dft", "known_error": "Those of linear gold(I) were 11 to 38% too small, and those of square-planar gold(III) up to 1.9 mm/s off, most of all where the measured one is near zero."}, "notes": ["Spin–orbit coupling is left out, which can move the gradients at and beside Au. In our tests it moved some heavy elements' by next to nothing, and Bi's in Bi₂Se₃ by over half.", "The line was fitted to shifts from −1.47 to +2.45 mm/s, so one outside that range may be further off."], "structure": {"cell": {"a": 16.812, "b": 4.521, "c": 9.228, "beta": 120.06}, "sites": [["Sr", "2a", 0, 0, 0], ["Sr", "4i", 0.2946, 0, 0.3483], ["Au", "4i", 0.1068, 0, 0.3807], ["Au", "4i", 0.1402, 0, 0.8376], ["Au", "4i", 0.359, 0, 0.7664], ["Au", "4i", 0.4799, 0, 0.3128], ["Al", "2c", 0, 0, 0.5], ["Al", "4i", 0.3193, 0, 0.9988]], "relaxed_in": "r²SCAN", "starting_structure": "a calculated one from the Alexandria database"}, "values": {"sites": {"Au1": {"isomer_shift_mm_per_s": null, "quadrupole_splitting_mm_per_s": 2.97, "Vzz_1e21_V_per_m2": 27.7, "asymmetry": 0.27, "Vzz_axis": "at 80° to its shortest bond (to Al)"}, "Au2": {"isomer_shift_mm_per_s": null, "quadrupole_splitting_mm_per_s": 2.95, "Vzz_1e21_V_per_m2": 27.1, "asymmetry": 0.4, "Vzz_axis": "at 65° to its shortest bond (to Al)"}, "Au3": {"isomer_shift_mm_per_s": null, "quadrupole_splitting_mm_per_s": 3.57, "Vzz_1e21_V_per_m2": 31.8, "asymmetry": 0.6, "Vzz_axis": "at 84° to its shortest bond (to Al)"}, "Au4": {"isomer_shift_mm_per_s": null, "quadrupole_splitting_mm_per_s": 1.55, "Vzz_1e21_V_per_m2": 14.3, "asymmetry": 0.36, "Vzz_axis": "at 59° to its shortest bond (to Al)"}}}, "ground_state": {"method": "r²SCAN", "program": "dft", "energy_above_hull_meV_per_atom": 33, "magnetic_order": "none"}, "notes_on_the_results": {"notes": ["The parameters are for atoms at rest. Velocities are for the γ ray of 77.3 keV. The splitting has the sign of eQVzz, for the ground level's tabulated quadrupole moment Q of +547 mb (Stone, IAEA, INDC(NDS)-0833, 2021). A site's number counts its element's sites in the structure's order.", "At Au1 the isomer shift comes out as +5.45 mm/s.", "At Au2 the isomer shift comes out as +4.87 mm/s.", "At Au3 the isomer shift comes out as +5.67 mm/s.", "At Au4 the isomer shift comes out as +2.24 mm/s.", "By Löwdin's projections in the DFT code, Au1's d orbitals hold 9.68 electrons, and dxy + dx²−y² − (dxz + dyz)/2 − dz² is −0.03, with z along the axis of Vzz; Au2's d orbitals hold 9.62 electrons, and dxy + dx²−y² − (dxz + dyz)/2 − dz² is −0.06, with z along the axis of Vzz; Au3's d orbitals hold 9.68 electrons, and dxy + dx²−y² − (dxz + dyz)/2 − dz² is −0.04, with z along the axis of Vzz. These counts move charge from anions to cations, so they compare only between sites with like neighbours, and to about 0.03 electron. A positive imbalance makes Vzz more positive, but uneven p orbitals, which aren't counted, often outweigh it.", "The isomer shift is against a source in Pt, from the density at the nucleus by a straight line that is fitted to the measured shifts of 12 sites. It misses those by nearly a fifth of their range, so the shift isn't given as a value."]}, "run_times": {"this_property": ["r²SCAN single point with electric field gradients (14 atoms, 675 k-points): 99 s on 16 vCPUs (Intel Xeon).", "r²SCAN single point with electric field gradients on a coarser k-mesh as a check (14 atoms, 324 k-points): 49 s on 4 vCPUs (AMD EPYC).", "r²SCAN single point (14 atoms, 324 k-points): 21 s on 16 vCPUs (AMD EPYC).", "Together these used 35 vCPU-minutes."]}}